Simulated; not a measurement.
{"formula": "AgAu7In2Sn2", "space_group": "I4/mmm", "property": "plasma frequency and Fermi velocity", "method": {"name": "r²SCAN", "program": "The DFT code and BoltzTraP2 26.3.1", "known_error": "In our tests on 28 metals, its plasma frequencies missed the measured ones by 13% in the median and were mostly too high, most of all in the magnets Fe and FeSn, at 1.7 and 2.6 times the measured."}, "notes": ["BoltzTraP2 interpolated the bands from 13560 irreducible k-points. The sums over the Fermi surface are at 300 K, without spin–orbit coupling. The plasma frequency is Drude's, unscreened. All electrons are taken to have one mean free path λ, which isn't calculated. Correlations that make electrons heavier are left out."], "values": {"plasma_frequency_eV": 5.15, "rms_fermi_velocity_1e5_m_per_s": 8.22, "resistivity_times_mean_free_path_1e-16_ohm_m2": 17.4, "lowest_plasma_frequency_eV": 3.43, "highest_plasma_frequency_eV": 5.82, "resistivity_times_mean_free_path_along_best_axis_1e-16_ohm_m2": 13.9, "resistivity_times_mean_free_path_along_worst_axis_1e-16_ohm_m2": 35.3}, "structure": {"cell": {"a": 3.97, "c": 34.185}, "sites": [["Ag", "2a", 0, 0, 0], ["Au", "2b", 0, 0, 0.5], ["Au", "4e", 0, 0, 0.2976], ["Au", "8g", 0, 0.5, 0.0651], ["In", "4e", 0, 0, 0.376], ["Sn", "4e", 0, 0, 0.2152]], "relaxed_in": "r²SCAN", "starting_structure": "a calculated one from the Alexandria database"}, "ground_state": {"method": "r²SCAN", "program": "dft", "energy_above_hull_meV_per_atom": 75, "magnetic_order": "none"}, "notes_on_the_results": {"notes": ["The plasma frequency is 5.82 eV in the ab plane and 3.43 along c, with a root mean square of 5.15. On their own k-mesh, these sums have 0.34 states per eV and atom at the Fermi level.", "The resistivity times λ is 13.9 × 10⁻¹⁶ Ω m² in the ab plane and 35.3 along c, with a harmonic mean of 17.4.", "The remaining notes are on the crystal's structure and ground state.", "The crystal's relaxation began in space group C2/m with 12 atoms in the primitive cell, and ended within 0.03 Å of the higher symmetry of space group I4/mmm."]}, "run_times": {"this_property": ["r²SCAN single point with band energies, 36 runs (12 atoms, 192 k-points): from 15 s (bands at 82 k-points) to 1.9 min (bands at 754 k-points) on 16 vCPUs (Intel Xeon), summing to 43 min.", "BoltzTraP2, band interpolation and Boltzmann transport, 4 runs (12 atoms, 13 bands): from 13 s (82 irreducible k-points) to 36 s (1,668 irreducible k-points) on 4 vCPUs (AMD EPYC), summing to 77 s.", "BoltzTraP2, band interpolation and Boltzmann transport, 2 runs (12 atoms, 13 bands): 72 s (4,648 irreducible k-points) and 8.2 min (13,560 irreducible k-points) on 32 vCPUs.", "Together these used 17 vCPU-hours."]}}